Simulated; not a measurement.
{"formula": "BiCoSeO6", "space_group": "P-31c", "property": "surface energy and band edges", "of": {"face": "(1 0 -1 2)", "termination": "3 O, with O at 0.13 Å beneath it as cut"}, "method": {"name": "r²SCAN+U (U = 2.3 eV on Co) on a slab, with HSE06 for the band edges that are marked so", "program": "dft", "known_error": "In our tests on ten faces, ionisation energies were on average 0.4 eV off in HSE06 and 0.8 in r²SCAN, and up to 1.1 and 1.7 too low (MgO), and seven faces' affinities 0.3 and 0.4 eV off on average, and up to 0.9 and 1.2; the surface energy is untested. No slab in those tests had a U."}, "notes": ["The slab has no spin, so any moment that Co would take up at the face is left out.", "The band edges are the crystal's own, and leave out the face's states in the gap.", "The cut breaks 6.2 Bi–O (2.36 Å), 3.1 Co–O (1.89 Å) and 3.1 Se–O (1.81 Å) bonds per nm², for the two new faces together.", "With a U, the d or f electrons at a face may have several states, and no other was sought.", "The slab is bare and stoichiometric. A learned potential (PET-OMat) chose its cut and starting positions, from which r²SCAN+U relaxed it, with its middle held. A reconstruction may have been missed.", "The remaining notes are on the crystal's structure and ground state.", "In a compound of low-spin Fe, Co or Ni without moments, the gap in r²SCAN+U can be too wide as well as too narrow.", "With spin–orbit coupling a gap in r²SCAN+U is usually too narrow, so it needn't be nearer the real one than the gap without."], "caution": "Some of these results are doubtful; see the notes after them.", "values": {"surface_energy_J_per_m2": 0.86, "ionisation_energy_eV": 7.23, "electron_affinity_eV": 5.03, "ionisation_energy_hse06_eV": 7.71, "electron_affinity_hse06_eV": 4.66, "gap_at_face_eV": 1.63, "filled_surface_states_above_valence_top_eV": 0.57, "tensile_surface_stress_averaged_over_directions_N_per_m": 0.6, "outer_atoms_move_out_from_slab_middle_A": {"O": {"least": -0.19, "greatest": -0.05}}}, "structure": {"cell": {"a": 4.902, "c": 10.017}, "sites": [["Bi", "2b", 0, 0, 0], ["Co", "2c", "1/3", "2/3", 0.25], ["Se", "2d", "2/3", "1/3", 0.25], ["O", "12i", 0.0131, 0.3821, 0.6477]], "relaxed_in": "r²SCAN+U (U = 2.3 eV on Co)", "starting_structure": "a guess, made by putting other elements into another crystal's structure, and relaxing or resizing it with learned potentials", "slab": {"atoms": 108, "thickness_A": 19.4, "surface_cell": {"a": 4.9, "b": 13.13, "gamma": 90.0}}}, "ground_state": {"method": "r²SCAN+U", "program": "dft", "energy_above_hull_meV_per_atom": 38, "magnetic_order": "none"}, "notes_on_the_results": {"notes": ["The band edges in HSE06 rest on its gap for the crystal, of 3.05 eV. If this gap lies between the filled and the empty d levels of Co, HSE06 may overstate it, since in pyrite it sets such levels over 1 eV farther apart than GW does (Zhang and Jiang, 2021, Front. Chem. 9, 747972).", "The values leave out spin–orbit coupling, which takes the crystal's gap from 2.20 to 2.01 eV, and can move both band edges."]}, "run_times": {"this_property": ["The learned potential PET-OMat, first guess at the structure, which DFT may not use (18 atoms): 8 s on 4 vCPUs (AMD EPYC).", "The learned potential PET-OMat, screening and relaxations of candidate slabs, 3 runs (at most 128 atoms): from 2.0 min (1 face) to 8.6 min (13 faces) on 16 vCPUs, summing to 13 min.", "r²SCAN+U relaxation in a fixed cell, 8 runs (8 k-points, cell with vacuum): from 31 s (72 atoms, 6 steps) to 1.8 min (72 atoms, 8 steps) on 16 vCPUs, summing to 8.5 min.", "r²SCAN+U single point, 13 runs: from 12 s (54 atoms, 6 k-points, cell with vacuum) to 58 s (108 atoms, 15 k-points, cell with vacuum) on 16 vCPUs, summing to 6.5 min.", "r²SCAN+U single point, 2 runs (18 atoms): 22 s (60 k-points) and 28 s (80 k-points) on 4 vCPUs (Intel Xeon).", "r²SCAN+U single point with band energies, 4 runs (cell with vacuum): from 74 s (90 atoms, 10 k-points, bands at 22 k-points) to 3.0 min (108 atoms, 15 k-points, bands at 29 k-points) on 16 vCPUs, summing to 7.7 min.", "r²SCAN+U single point with band energies (18 atoms, 48 k-points, bands at 1 k-point): 11 s on 4 vCPUs (Intel Xeon).", "HSE06 single point, 5 runs: from 16 s (18 atoms, 48 k-points) to 2.5 min (72 atoms, 6 k-points, cell with vacuum) on 16 vCPUs, summing to 8.3 min.", "Together these used 12 vCPU-hours.", "These runs were for 4 cuts of its faces together."]}}